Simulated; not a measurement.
{"formula": "AgHg2GaS4", "space_group": "I-42m", "property": "elastic stiffness", "method": {"name": "r²SCAN, from the stresses under strains of about 1% with the atoms relaxed, at 0 K", "program": "dft", "known_error": "In our tests of r²SCAN on semiconductors and insulators without moments, the bulk modulus was typically 6% from the measured one (167 crystals), and the shear modulus 4%, mostly too high (57)."}, "notes": ["The constants are the independent ones, in Voigt's notation, with x along a and y in the plane of a and b.", "The first three moduli are a polycrystal's, as Hill's means of Reuss's and Voigt's bounds, and they give the sound speeds and the Debye temperature. The hydrostatic bulk modulus is a single crystal's, in the limit of zero pressure. The minimum conductivity is Cahill's estimate of what vibrations alone would carry in the same solid fully disordered, at high temperature, and isn't the crystal's.", "An elastically stable crystal can still have unstable vibrations.", "The values leave out spin–orbit coupling.", "The remaining notes are on the crystal's structure and ground state.", "r²SCAN puts Cu's and Ag's filled d levels too high, so such a compound's gap is typically 0.6 to 1.1 eV too narrow, and can close."], "values": {"bulk_modulus_GPa": 62.6, "shear_modulus_GPa": 16.8, "young_modulus_GPa": 46.3, "poisson_ratio": 0.38, "elastically_stable": true, "elastic_constants_GPa": {"C11": 77.5, "C12": 56.7, "C13": 55.8, "C33": 72.4, "C44": 23.0, "C66": 26.5}, "density_g_per_cm3": 6.19, "hydrostatic_bulk_modulus_GPa": 62.6, "bulk_modulus_bounds_GPa": [62.6, 62.7], "shear_modulus_bounds_GPa": [15.2, 18.4], "universal_anisotropy_index": 1.1, "bulk_over_shear_modulus": 3.72, "young_moduli_along_x_y_z_GPa": [29.1, 29.1, 26.0], "linear_compressibilities_along_x_y_z_per_TPa": [4.76, 4.76, 6.48], "longitudinal_sound_speed_km_per_s": 3.71, "transverse_sound_speed_km_per_s": 1.65, "mean_sound_speed_km_per_s": 1.86, "debye_temperature_K": 193, "minimum_lattice_thermal_conductivity_W_per_m_K": 0.47}, "structure": {"cell": {"a": 5.842, "c": 11.123}, "sites": [["Ag", "2a", 0, 0, 0], ["Hg", "4d", 0, 0.5, 0.25], ["Ga", "2b", 0, 0, 0.5], ["S", "8i", 0.2304, 0.2304, 0.3856]], "relaxed_in": "r²SCAN", "starting_structure": "a calculated one, made by putting other elements into a structure from the Materials Project or the Crystallography Open Database and relaxing it with the learned potential PET-OMat"}, "ground_state": {"method": "r²SCAN", "program": "dft", "energy_above_hull_meV_per_atom": 18, "magnetic_order": "none"}, "run_times": {"this_property": ["r²SCAN relaxation in a fixed cell for the elastic constants, 4 runs (8 atoms, 245 k-points): from 22 s to 68 s (both of those: 5 steps) on 16 vCPUs, summing to 3.0 min.", "r²SCAN relaxation in a fixed cell for the elastic constants (8 atoms, 245 k-points, 2 steps): 17 s on 4 vCPUs (AMD EPYC).", "r²SCAN single point for the elastic constants (8 atoms, 245 k-points): 7 s on 4 vCPUs (AMD EPYC).", "Together these used 49 vCPU-minutes."]}}